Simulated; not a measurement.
{"formula": "AsTe2", "space_group": "Pnma", "property": "optical response and colour of a metal", "method": {"name": "r²SCAN+rVV10", "program": "dft", "known_error": "In our tests on 21 metals, its reflectance near 633 nm missed the measured one by 4 percentage points in the median, but by 19 to 28 in copper, TiN and AuAl₂, and in an earlier test by 38 in VN."}, "notes": ["The spectrum is that of independent particles, without local fields or spin–orbit coupling. The free electrons' damping isn't calculated, but taken as 0.1 eV. The transitions between bands are smeared by 0.1 eV, and their lifetimes, which would smooth peaks and dips, are left out.", "A reflectance is a flat surface's at normal incidence, and the colour is that of its mirror reflection in daylight. They and ε are means over polarisations. The film is free-standing and has that mean ε, and the sunlight is AM1.5G. The sphere is far smaller than the wavelength, and a value for a range is a mean over photon energy. The dip is the lowest clear local minimum from 390 to 750 nm, and its place is only rough.", "Local fields would change ε most for light polarised perpendicular to its layers.", "The lowest plasmon is taken as the first energy at which ε₁ rises through zero with an ε₂ under 2, or under 5 if that zero is sharp. The strongest peak of energy loss can lie far higher."], "structure": {"cell": {"a": 8.351, "b": 4.165, "c": 10.046}, "sites": [["As", "4c", 0.1619, 0.25, 0.0888], ["Te", "4c", 0.0625, 0.25, 0.8439], ["Te", "4c", 0.127, 0.25, 0.462]], "relaxed_in": "r²SCAN+rVV10", "starting_structure": "a calculated one from the Alexandria database"}, "values": {"unscreened_plasma_energy_of_free_electrons_eV": 5.88, "least_unscreened_plasma_energy_over_polarisations_eV": 0.82, "polarisation_of_plasmon_and_onset": "along a", "lowest_plasmon_eV": 6.91, "interband_onset_eV": null, "reflectance_percent": {"450 nm": 53, "550 nm": 49, "633 nm": 52, "650 nm": 52}, "permittivity_at_633_nm": {"ε1": 2.0, "ε2": 13}, "dip_in_reflectance": {"wavelength_nm": 550, "reflectance_percent": 49}, "interband_ε2": {"0.5 eV": 58, "0.75 eV": 38, "1 eV": 17, "1.25 eV": 11, "1.5 eV": 10, "2 eV": 12, "3 eV": 17, "5 eV": 4.9}, "colour_CIELAB": {"L*": 76, "a*": 2, "b*": -3, "C*": 3}, "sunlight_absorbed_by_an_opaque_piece_percent": 39, "daylight_through_a_10_nm_film_percent": 30, "width_of_hyperbolic_range_eV": 1.43, "absorption_of_a_small_sphere_in_water_um2_per_um3": {"400 to 700 nm": 13, "700 to 1350 nm": 3.3}, "mean_interband_ε2_from_800_to_2500_nm": 24}, "ground_state": {"method": "r²SCAN+rVV10", "program": "dft", "energy_above_hull_meV_per_atom": 95, "magnetic_order": "none"}, "notes_on_the_results": {"notes": ["The free electrons' plasma energy is 5.88 eV (7.3 along a, 7.1 along b and 0.8 along c). The plasmon is given for light polarised along a, where the crystal conducts best. With the transitions between bands, the lowest plasmon lies at 6.91 eV, where that polarisation's ε₁ rises through zero and ε₂, with the free electrons' part, is 2.6. With such a loss a zero counts only if its width is under a fifth of its energy, and this one's width is 1.25 eV. By axis, the lowest plasmons are: 6.91 eV along a, 7.74 eV (a zero at 2.08 eV is too damped) along b and none under 8 eV (a zero at 0.15 eV is too damped) along c.", "Up to 8 eV, the mean ε₂ of the transitions between bands has a local peak of 17 at 2.9 eV. For light polarised along a, the ε₂ of the transitions between bands is already over 1 at 0.3 eV, the lowest energy that is looked at, so no onset is given. A clear window, in which it stays under 1 just above the plasmon, is looked for only where the plasmon lies under 5 eV.", "At 633 nm, by axis, ε is −8.7 + 13i along a, −1.2 + 15i along b and 16 + 11i along c. Depending on the polarisation, it reflects 63% along a, 50% along b and 41% along c, a contrast of 22 points.", "The absorption of a small sphere of it in water has no strong, clear peak between 0.5 and 5 eV, but rises to 95 μm² per μm³ by 5 eV. The sphere's plasmon needs ε₁ near −3.5 and a small ε₂.", "From 0.3 eV, the lowest energy that is looked at, to 1.73 eV the crystal is hyperbolic: ε₁ is negative for one polarisation and positive for another, and in both larger in size than ε₂. The loss matters least at 1.04 eV, where ε is −57 + 25i along a, −56 + 26i along b and 17 + 4.3i along c. Its upper end is set by the negative ε₁, and just beyond it ε is −12 + 13i along a.", "The remaining notes are on the crystal's structure and ground state.", "Another structure of this formula, one built by analogy with a form of AsS₂, in space group P2_1, whose strongest bonds, judged by their lengths, form chains, lies 47 meV per atom below the crystal."]}, "run_times": {"this_property": ["r²SCAN+rVV10 single point with independent-particle optics (12 atoms, 192 k-points, 96-point k-mesh for the optics, 191 bands, k·p interpolation between the k-points): 47 s on 16 vCPUs (Intel Xeon)."]}}